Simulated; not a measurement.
{"formula": "Sr3Y3ScTe8", "space_group": "R-3m", "property": "orbital make-up of the electronic states", "method": {"name": "r²SCAN+rVV10, with Löwdin's projections of the states", "program": "our DFT code", "known_error": "In our tests on 61 crystals, our DFT code and VASP agreed within 0.05 eV on a centre and 1 point on a share nine times in ten, but another choice of orbitals often changes a share by 10 to 60% of itself, and typically moves a centre by 0.1 eV, or by 0.3 for an early metal's d and 0.7 for a metal's p."}, "notes": ["Our DFT code projects the states on free atoms' orbitals, made orthogonal by Löwdin's method, and our own script averages over energy, so counts and shares are approximate.", "A shell's centre is the mean energy of the middle 80% of its filled states, over all its element's atoms, and its marks are the means around their 10% and 90% points. Its count includes its share of the bonds, so a formally empty shell has one too.", "Energies are from the Fermi level, and states are counted down to −17 eV. A shell may have gaps between its marks, so its centre is a mean and needn't be a level. Weight in a distant band can pull a mark far out, and the centre too.", "Densities of states are of both spins, and are converged to about 5%, except beside narrow peaks and in dips. Those at the Fermi level are averaged over about 0.1 eV, so beside a steep edge they take in its tail.", "The rest of the states lies in shells that aren't named, such as most elements' outer s, or in no orbital, as between the atoms. Most metals' empty p shells aren't projected on, so their neighbours' counts and shares take in part of that weight.", "The empty d shell of Sr is projected on for the shares, and not for the counts.", "The d shells of Sr, Y and Sc are wide enough to take in part of the neighbours' states, so their weight in the filled states and at the Fermi level can be too high.", "These states are calculated without spin–orbit coupling, which would split Te 5p."], "values": {"filled_shells": {"Y 4d": {"electrons_per_atom": 2.0, "centre_eV": null, "lower_mark_eV": null, "upper_mark_eV": -0.3}, "Sc 3d": {"electrons_per_atom": 1.7, "centre_eV": -3.1, "lower_mark_eV": null, "upper_mark_eV": -0.3}, "Te 5s": {"electrons_per_atom": 1.7, "centre_eV": -12.16, "lower_mark_eV": -12.7, "upper_mark_eV": -11.7}, "Te 5p": {"electrons_per_atom": 4.9, "centre_eV": -3.78, "lower_mark_eV": -5.0, "upper_mark_eV": -2.7}}, "states_at_the_fermi_level_per_eV_per_atom": 0.35, "mean_states_per_eV_per_atom_in_ranges_from_the_fermi_level": {"−1.5 to 0 eV": 0.089, "−0.3 to 0 eV": 0.28, "0 to 0.3 eV": 0.51, "0 to 1.5 eV": 0.7}, "shares_at_the_fermi_level_percent": {"Y 4d": 50, "Sc 3d": 19, "Sr 4d": 17, "Te 5p": 8, "the rest": 6}, "states_at_the_fermi_level_per_eV_per_atom_of_its_element": {"Sr 4d": 0.3, "Y 4d": 0.87, "Sc 3d": 1.02, "Te 5s": 0.003, "Te 5p": 0.05}}, "structure": {"cell": {"a": 8.789, "c": 22.682}, "sites": [["Sr", "9d", 0.5, 0, 0.5], ["Y", "9e", 0.5, 0, 0], ["Sc", "3a", 0, 0, 0], ["Te", "6c", 0, 0, 0.2559], ["Te", "18h", 0.1639, 0.8361, 0.0752]], "relaxed_in": "r²SCAN+rVV10", "starting_structure": "a calculated one from the Alexandria database"}, "ground_state": {"method": "r²SCAN+rVV10", "program": "our DFT code", "energy_above_hull_meV_per_atom": 42, "magnetic_order": "none"}, "notes_on_the_results": {"notes": ["Part of Y 4d lies far down, among the s bands, which pull its lower mark down to −9.7 eV, and can pull its centre too, which comes out at −3.78 eV, so neither is given as a value.", "Part of Sc 3d lies far down, among the s bands, which pull its lower mark down to −7.1 eV, so that isn't given as a value.", "Within 1.5 eV of the Fermi level the density of states, per eV and atom and averaged over about 0.1 eV, is highest (1.23) at +1.35 eV. Unaveraged, it is under 0.002, as in a gap or a very light band, from about −1.88 to −0.73 eV.", "The remaining notes are on the crystal's structure and ground state.", "The ground state's Fermi level lies about 0.8 eV above a gap of about 1.1 eV, with 2 electrons between them for every 15 atoms."]}, "run_times": {"this_property": ["Our DFT code, r²SCAN+rVV10 single point with density of states, 2 runs (15 atoms, 5×5×5 k-mesh, 9×9×9 k-mesh for the density of states): 36 to 43 s each on 16 vCPUs (AMD EPYC).", "Of these, the runs added for the analysis of the shells (methods run: r²SCAN+rVV10) used 11 vCPU-minutes.", "Of these, the runs added for the analysis of the Fermi level (methods run: r²SCAN+rVV10) used 9.6 vCPU-minutes.", "A calculation may also rest on runs that weren't added for it."]}}